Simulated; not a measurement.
{"material": "amorphous Fe₇₀P₁₇C₇B₆", "nominal_atomic_percent": {"B": 6.0, "C": 7.0, "Fe": 70.0, "P": 17.0}, "how_its_cells_were_made": "The learned potential PET-OMat-S 1.0 cooled 4 melts of about 100 atoms (starting temperature 2200 to 2500 K) at 59 to 69 K/ps, with its pressure corrected to DFT's, to 45% of their starting temperature, and then to 300 K in a few ps. VASP, in r²SCAN at one k-point, with collinear spin from a ferromagnetic start, then relaxed each glass's atoms and volume at 0 K. So fast a quench leaves more disorder than a real glass has, and the composition may really crystallise or unmix.", "cell": "Number 4 of 4. One cell's values scatter about the glass's.", "atoms_in_the_cell": {"B": 6, "C": 7, "Fe": 72, "P": 18}, "structure": {"method": "A learned potential's quench, relaxed in r²SCAN by VASP.", "cubic_cell_side_angstrom": 10.396, "positions_angstrom": {"B": [[6.62, 5.4, 4.98], [8.47, 8.35, 4.7], [9.56, 9.71, 1.51], [7.67, 5.92, 2.52], [1.8, 2.32, 5.84], [9.9, 5.5, 6.98]], "C": [[7.69, 8.75, 6.07], [2.81, 6.33, 5.62], [2.72, 9.22, 3.92], [5.51, 4.58, 9.99], [7.04, 5.72, 7.82], [9.72, 1.11, 4.89], [4.41, 0.61, 6.78]], "Fe": [[0.9, 9.98, 0.19], [1.0, 6.38, 5.95], [4.74, 2.69, 10.12], [4.51, 6.08, 4.95], [1.39, 9.28, 2.49], [8.62, 2.44, 5.91], [7.74, 1.49, 3.99], [6.6, 1.24, 8.83], [5.9, 3.33, 5.03], [5.95, 6.37, 9.32], [5.19, 0.22, 0.73], [2.02, 5.09, 2.2], [4.64, 9.15, 7.33], [6.94, 4.41, 1.02], [3.31, 0.79, 2.82], [3.88, 4.03, 3.66], [8.84, 0.4, 10.2], [1.31, 0.41, 4.64], [6.24, 0.88, 6.2], [0.23, 1.42, 6.86], [6.77, 9.59, 4.41], [8.66, 2.6, 1.61], [0.17, 8.18, 4.47], [4.16, 10.12, 4.92], [0.55, 7.19, 8.49], [7.31, 8.77, 0.23], [0.3, 1.07, 1.98], [8.34, 6.39, 0.51], [2.97, 4.33, 6.14], [5.87, 5.08, 3.07], [2.72, 8.33, 5.72], [7.98, 4.74, 6.39], [2.42, 8.74, 8.51], [3.94, 4.55, 8.72], [9.12, 7.53, 6.7], [9.1, 10.09, 5.98], [6.54, 7.26, 3.84], [4.63, 2.49, 7.56], [2.53, 0.41, 6.81], [8.78, 5.76, 8.59], [2.09, 7.5, 0.85], [5.74, 2.62, 2.32], [5.44, 4.95, 6.86], [9.59, 3.5, 7.98], [0.43, 5.55, 0.15], [3.9, 0.48, 8.94], [9.56, 5.09, 2.3], [1.25, 4.9, 8.17], [7.51, 9.34, 7.84], [2.56, 1.38, 0.41], [4.3, 8.04, 10.04], [6.09, 6.97, 1.43], [2.16, 2.72, 7.93], [8.61, 7.95, 2.53], [1.83, 2.91, 3.82], [10.03, 8.08, 0.36], [4.03, 8.69, 2.53], [3.72, 6.72, 7.43], [7.87, 4.0, 3.71], [3.73, 2.06, 5.34], [10.11, 9.65, 8.39], [2.2, 3.84, 10.31], [4.28, 5.04, 0.93], [9.91, 2.58, 3.73], [2.25, 7.06, 3.71], [7.7, 0.32, 1.94], [8.86, 6.18, 4.61], [9.4, 10.08, 3.56], [0.41, 3.86, 5.93], [6.69, 7.05, 6.39], [6.87, 4.1, 8.84], [0.19, 2.36, 9.95]], "P": [[5.8, 9.48, 9.16], [4.07, 6.43, 2.63], [8.6, 0.91, 7.91], [1.49, 0.71, 8.8], [5.52, 1.18, 4.0], [6.83, 1.84, 0.48], [5.06, 8.19, 5.4], [3.46, 2.97, 1.73], [6.82, 2.83, 7.13], [0.57, 3.35, 1.66], [8.65, 7.91, 9.02], [0.67, 5.08, 4.05], [0.38, 7.03, 2.3], [8.83, 4.11, 10.13], [6.22, 9.08, 2.22], [0.74, 8.73, 6.64], [3.07, 9.62, 0.79], [2.61, 6.28, 9.48]]}}, "density": {"method": "The volume that VASP's r²SCAN gave after the learned potential's quench.", "known_error": "Against 31 measured amorphous metals it was 3% high on average, and its root-mean-square error in a change was 9%.", "g_per_cm3": 6.99}}